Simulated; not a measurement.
{"title": "A matched pair for the selective deposition of Si: SiCl₄, with no inhibitor, on H-terminated Si(110) and on SiO₂", "precursor": "SiCl₄ [silicon tetrachloride]", "series": ["Selective deposition: SiCl₄ [silicon tetrachloride], with no inhibitor, on two surfaces. The first is each member in turn, and the second is amorphous SiO₂ with 4.1 OH per nm²", "Selective deposition: each precursor, with no inhibitor, on two surfaces. The first is Si(110), with one H on each top Si atom, and the second is amorphous SiO₂ with 4.1 OH per nm²"], "method": "Plane-wave PAW DFT, on periodic slabs. Learned potentials quenched any glass and proposed the poses and paths, and r²SCAN+rVV10 refined the lowest, so it gives the structures, bond lengths and charges. The other functionals' energies are single points on those structures, with hybrids only where the slab has a gap. A lower pose or path may exist, and only a few sorts of first reaction were searched.", "known_errors": "Such calculations failed our test of whether they predict a measured selectivity. A kinetic rule, which we fixed beforehand, turned their energies into a call of growth on one surface, on the other, or with no selectivity. It was right for 22 of 50 published cases (44%), where always saying “no selectivity” is right for 25. Of the 25 selective cases it got 6 and had 3 backwards, and it called 9 of the other 25 selective. Where all the functionals agreed it was right for 19 of 38. On 24 further cases it got 11, as does that same guess. This tests the slabs, the energies and that rule together, and says nothing of any one energy's accuracy. The simpler comparisons of rates that are given here weren't tested themselves, and neither they nor the methods' agreement should be read as a forecast of whether or where a film grows. Each surface is one small, ideal patch, which is taken to stay as it is. A rate is that of the most reactive site that was found, however scarce, so a face with few such sites can seem as reactive as one with many. Steps, grain boundaries, dirt, later reactions, the precursor's decomposition in the gas and the growth of nuclei are left out, so a ratio of first steps' rates isn't a film's selectivity. This method's transition states missed our check against measurements: r²SCAN+rVV10 put 18 of 19, mostly of small molecules on silicon and metals, lower against the gas than experiments do, and was off by 0.38 eV on average (76% of their mean size, or 3.7 decades in a rate at 250 °C), and rev-vdW-DF2 by 0.30 eV (59%). A second check judged r²SCAN+rVV10's mean errors by pass marks that we fixed beforehand. Its measurements are mostly of small molecules, and its desorptions mostly of weakly bound ones, near 200 K. The 55 free-energy barriers to desorption from metals were 22% off, mostly too high, which passes, but is no better than guessing one value for all (rev-vdW-DF2 was 30% off, mostly too low, and misses). Without Au and Ag r²SCAN+rVV10's error is 32%, which would miss. The 31 on bare oxides and graphite were 18% off, which passes (rev-vdW-DF2 was 29% off, and misses). The 20 prefactors of desorption were 1.5 decades off, mostly too high, which only just passes, but is no better than guessing one value for all. The 16 free-energy barriers to a first reaction on metals were 26% off, mostly too low, which misses (rev-vdW-DF2 was 26% off, mostly too low, and misses). The 14 free-energy barriers to a layer's decomposition on metals were 51% off, mostly too high, which misses, and is no better than guessing one value for all (rev-vdW-DF2 was 50% off, and misses). The worst was four times too high, in a perfect layer that left its fragments no free site, and 3 more layers gave no value. The 10 chances that a precursor reacts at a collision were 4.2 decades off, too high in 8, which misses, and is no better than guessing one value for all (rev-vdW-DF2 was 4.0 decades off, too high in 8, and misses). About half of those references are our estimates from the dose that saturates a face, whereas the calculation is for its best site. The 12 chances that H₂ or CH₄ reacts at a collision with a metal were 1.6 decades off, too high in 12, which passes (rev-vdW-DF2 was 1.0 decades off, too high in 10, and passes). The 43 full layers' densities were 27% off, which misses. On metals the outcome was right for 42 of 43 molecules that react on heating, and 18 of 27 that leave whole, which misses. Another 5 of its slowest cases hadn't ended. No rate was checked for a precursor of Mo, Ru or Hf, on a native oxide, or for any precursor on a layer. The SiO₂ slab isn't in its lowest form. The values here count from the slab as it was prepared, unless they say otherwise.", "definitions": "Energies are electronic ones, in eV, with no zero-point term. A binding energy, a top and a reaction energy count from the surface and the molecule apart, and are negative where they lie lower. A reaction's top is its highest saddle, or what stands in for one, and its products may lie higher still. Its barrier is that top above the whole molecule's bound state, as it's given. No barrier was searched between that state and the gas or a path's start, so the desorption barrier is taken as the binding's size. A reaction's values are those of the site where its path was followed, and its product may lie lower at another. A table of the fastest reaction's rates takes each method's own fastest at each temperature. A star marks what is bound to the surface, and ·H a molecule or ligand that has taken up a hydrogen.", "rates": {"about": "Rates are by transition-state theory, from each named method's energies on r²SCAN+rVV10's structures, with a value for each temperature. The spread is the range of the methods' logarithms. rev-vdW-DF2 and optB88-vdW are close kin, so their agreement shows little. Gases are ideal, with their translation, rigid rotation, symmetry number and spin. Calculated vibrations are r²SCAN+rVV10's harmonic ones, of the whole molecule and of the surface's light atoms that it engages. A small imaginary one counts as real, and any under 50 cm⁻¹ is raised to that. Estimated vibrations come from a rule of ours, which turns a gas's rigid motions into soft vibrations and is fitted to calculated ones, so their prefactors are only typical ones. On 919 calculated states, most of them outside that fit, it misses the free energy's thermal part by 12% on average (about 13-fold in a rate at 280 °C), and by far more with bulky ligands, so it's shifted to match a like calculated state where there is one. Every site is taken to cover 0.2 nm², to match the calculated one, to ignore its neighbours and to trap each molecule that strikes it while it's empty. Desorption follows from that by detailed balance. “At once” marks a constant over kT/h, about 10¹³ s⁻¹, where this theory fails and no spread is given. A reaction's rate is how fast an unreacted site is converted for good, if that were its only reaction. A product can fall back until its by-product leaves, or until a further step uses it up, which is assumed to take a second. Only the time that a site spends unreacted is counted, so a rate can exceed that step's. The rate includes the wait for a molecule, so it can't exceed the collisions, and methods that all reach that limit may still differ on the barrier. Tunnelling, other conformers and a weakly bound molecule's free gliding are left out, so the spread isn't the whole error. These are single steps on an ideal face, and not rates of growth.", "celsius": [400, 500, 600], "pressures_Pa": {"precursor": 10}}, "surfaces": {"H-terminated Si(110)": {"is": "Si(110), with one H on each top Si atom", "slab's_band_edges_from_the_vacuum_eV": {"r²SCAN+rVV10": {"highest_filled": -5.3, "lowest_empty": -3.23}, "HSE06-D3(BJ)": {"highest_filled": -5.52, "lowest_empty": -3.02}}}, "SiO₂": {"is": "amorphous SiO₂ with 4.1 OH per nm²", "note": "This is one patch of 1.5 nm² of one glass, whose sites differ from each other and from other patches'. It has strained small rings, and hollows about 5 Å deep.", "its_form_here": "These are the values of another form of the surface, 0.02 eV below the prepared one in r²SCAN+rVV10, to which it relaxed once a molecule was taken off.", "slab's_band_edges_from_the_vacuum_eV": {"r²SCAN+rVV10": {"highest_filled": -7.93, "lowest_empty": -1.73}, "HSE06-D3(BJ)": {"highest_filled": -8.87, "lowest_empty": -1.55}}}}, "precursor_on_the_clean_surfaces": {"H-terminated Si(110)": {"cell": "1.25 nm², 84 atoms before the gas, 2×2 k-points and 510 eV", "whole_molecule": {"held_by": "no bond or hydrogen bond, going by distances", "shortest_distances_Å": {"its Cl to the face's H": 3.11}, "binding_energy_eV": {"r²SCAN+rVV10": -0.3, "rev-vdW-DF2": -0.3, "optB88-vdW": -0.42, "HSE06-D3(BJ)": -0.42, "ωB97M-V": -0.37, "spread": "0.12 eV (40%)"}, "vibrations": "calculated", "desorption": {"log10_rate_constant_per_second": {"r²SCAN+rVV10": ["at once", "at once", "at once"], "rev-vdW-DF2": ["at once", "at once", "at once"], "optB88-vdW": ["at once", "at once", "at once"], "HSE06-D3(BJ)": ["at once", "at once", "at once"], "ωB97M-V": ["at once", "at once", "at once"]}}}, "fastest_reaction_by_r²SCAN+rVV10_at_500_C": {"equation": "Si–H* + SiCl₄ → Si–Cl* + SiHCl₃", "sort": "a swap of its Cl for the hydrogen of the face's Si–H", "lengths_at_its_top_Å": {"Si–H, parting": 1.69, "Si–Cl, forming": 2.57, "Si–H, forming": 1.68}, "barrier_eV": {"r²SCAN+rVV10": 1.95, "rev-vdW-DF2": 1.82, "optB88-vdW": 1.87, "HSE06-D3(BJ)": 1.89, "ωB97M-V": 2.12, "spread": "0.30 eV (15%)"}, "top_eV": {"r²SCAN+rVV10": 1.66, "rev-vdW-DF2": 1.52, "optB88-vdW": 1.45, "HSE06-D3(BJ)": 1.47, "ωB97M-V": 1.76, "spread": "0.31 eV (19%)"}, "desorption_barrier_of_the_by_product_eV": {"r²SCAN+rVV10": 0.28, "rev-vdW-DF2": 0.29, "optB88-vdW": 0.4, "HSE06-D3(BJ)": 0.4, "ωB97M-V": 0.35, "spread": "0.12 eV (43%)"}, "vibrations": "calculated", "log10_prefactor_per_second_at_500_C": 11.9}, "log10_rate_of_the_fastest_reaction_per_site_per_second": {"r²SCAN+rVV10": [-12.7, -10.9, -9.6], "rev-vdW-DF2": [-11.6, -10.0, -8.8], "optB88-vdW": [-11.1, -9.6, -8.4], "HSE06-D3(BJ)": [-11.3, -9.7, -8.5], "ωB97M-V": [-13.4, -11.6, -10.2], "spread": [2.3, 2.0, 1.8]}, "other_reactions": [{"equation": "Si–H* + SiCl₄ → Si–SiCl₃* + HCl", "r²SCAN+rVV10": {"top_eV": 2.5}}]}, "SiO₂": {"cell": "1.45 nm², 101 atoms before the gas, 1×1 k-points and 540 eV", "whole_molecule": {"held_by": "1 hydrogen bond between its Cl and the face's H", "shortest_distances_Å": {"its Cl to the face's H": 2.3}, "bader_charge_of_the_bound_molecule_e": 0.03, "binding_energy_eV": {"r²SCAN+rVV10": -0.59, "rev-vdW-DF2": -0.54, "optB88-vdW": -0.79, "HSE06-D3(BJ)": -0.75, "ωB97M-V": -0.62, "spread": "0.25 eV (42%)"}, "vibrations": "calculated", "desorption": {"log10_prefactor_per_second_at_500_C": 15.3, "log10_rate_constant_per_second": {"r²SCAN+rVV10": [12.2, 12.6, 12.9], "rev-vdW-DF2": [12.5, 12.9, 13.1], "optB88-vdW": [10.7, 11.3, 11.7], "HSE06-D3(BJ)": [10.9, 11.5, 11.9], "ωB97M-V": [11.9, 12.4, 12.7], "spread": [1.8, 1.6, 1.4]}}}, "fastest_reaction_by_r²SCAN+rVV10_at_500_C": {"equation": "O–H* + SiCl₄ → O–SiCl₃* + HCl", "doubts": ["Some of these results are doubtful; see the notes after them."], "sort": "exchange of its Cl with the face's O–H", "lengths_at_its_top_Å": {"O–H, parting": 1.02, "Si–Cl, parting": 2.8, "H–Cl, forming": 2.19, "Si–O, forming": 1.76}, "barrier_eV": {"r²SCAN+rVV10": 1.0, "rev-vdW-DF2": 1.06, "optB88-vdW": 1.14, "HSE06-D3(BJ)": 1.16, "ωB97M-V": 1.05, "spread": "0.16 eV (16%)"}, "top_eV": {"r²SCAN+rVV10": 0.42, "rev-vdW-DF2": 0.51, "optB88-vdW": 0.36, "HSE06-D3(BJ)": 0.41, "ωB97M-V": 0.43, "spread": "0.15 eV (36%)"}, "desorption_barrier_of_the_by_product_eV": {"r²SCAN+rVV10": 0.32, "rev-vdW-DF2": 0.27, "optB88-vdW": 0.32, "HSE06-D3(BJ)": 0.32, "ωB97M-V": 0.25, "spread": "0.07 eV (22%)"}, "vibrations": "calculated", "log10_prefactor_per_second_at_500_C": 10.6, "notes_on_the_results": {"doubts": ["An approximate top stands in for its transition state, so its rate is rough.", "Its top is a saddle that a separate search of ours found, and wasn't converged again here."]}}, "log10_rate_of_the_fastest_reaction_per_site_per_second": {"r²SCAN+rVV10": [-4.4, -3.9, -3.5], "rev-vdW-DF2": [-5.1, -4.5, -4.1], "optB88-vdW": [-3.9, -3.5, -3.2], "HSE06-D3(BJ)": [-4.3, -3.8, -3.5], "ωB97M-V": [-4.5, -4.0, -3.6], "spread": [1.2, 1.0, 0.9]}}}, "comparison": {"about": "These are calculated steps on ideal slabs, and no forecast of whether or where a film grows, even where the methods agree. A rule that we built on such steps called 22 of 50 published cases of selective deposition rightly (44%), where always saying “no selectivity” gets 25. What follows comes from the same states as the rates above. The precursor's uptake is how often an empty site gains it for at least a second. Where the bound molecule stays that long, every collision is assumed to count, less any that a calculated saddle before that state turns back. Otherwise it's the collisions times the chance of its likeliest reaction that leaves its central atom there. It has a range where a product can fall back or carry that atom off, or where the whole molecule, if it ignored its neighbours, would fill most sites but leaves within a second, as the further step that uses that state up takes a second or no time. Where r²SCAN+rVV10 has a by-product leave within that second, its calculated exit is the further step, and gives no range.", "log10_of_the_precursor's_uptake_on_H-terminated Si(110)_over_that_on_SiO₂": {"r²SCAN+rVV10": ["-14.6 to -8.3", "-12.6 to -7.0", "-11.0 to -6.1"], "rev-vdW-DF2": ["-12.4 to -6.5", "-10.6 to -5.5", "-9.2 to -4.7"], "optB88-vdW": ["-13.2 to -7.2", "-11.3 to -6.1", "-9.8 to -5.2"], "HSE06-D3(BJ)": ["-13.3 to -7.0", "-11.4 to -5.9", "-9.9 to -5.1"], "ωB97M-V": ["-16.1 to -8.9", "-13.8 to -7.6", "-12.1 to -6.6"], "spread": [3.7, 3.2, 2.9]}, "at_500_C": "By r²SCAN+rVV10, on H-terminated Si(110) the precursor is taken up by reacting (Si–H* + SiCl₄ → Si–SiCl₃* + HCl), at under 10^-10 s⁻¹. On H-terminated Si(110) every H is taken to stay, but some may leave as H₂ at this temperature, and the uptake at the freed atoms, which is left out, could be far faster and so overturn any lead of the other face's. On SiO₂ the precursor is taken up by reacting (O–H* + SiCl₄ → O–SiCl₃* + HCl), at very roughly 10^-4 s⁻¹. On SiO₂ the top is approximate, so the rate is rough. Its calculated uptake is at least tenfold faster on SiO₂ by all 5 methods. It's under 10^-4 s⁻¹ on both by rev-vdW-DF2."}, "run_times": {"about": "Measured hours of all the calculations that this pair draws on, most of which other records share. A card is a GPU.", "programs": ["dft", "dft", "PET-MAD-S 1.6.0", "simple-dftd3 1.7"], "r²SCAN+rVV10": {"core_hours": 76.78}, "rev-vdW-DF2": {"core_hours": 6.26}, "optB88-vdW": {"core_hours": 6.02}, "HSE06-D3(BJ)": {"core_hours": 24.77, "card_hours": 0.02}, "ωB97M-V": {"core_hours": 98.06, "card_hours": 0.06}, "searches, and other runs": {"core_hours": 81.68, "card_hours": 0.09}}}